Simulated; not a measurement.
{"formula": "LaFeCoP2", "space_group": "I-4m2", "property": "optical response and colour of a metal", "method": {"name": "r²SCAN", "program": "dft", "known_error": "In our tests on 21 metals, its reflectance near 633 nm missed the measured one by 4 percentage points in the median, but by 19 to 28 in copper, TiN and AuAl₂, and in an earlier test by 38 in VN."}, "notes": ["The spectrum is that of independent particles, without local fields or spin–orbit coupling. The free electrons' damping isn't calculated, but taken as 0.1 eV. The transitions between bands are smeared by 0.1 eV, and their lifetimes, which would smooth peaks and dips, are left out.", "A reflectance is a flat surface's at normal incidence, and the colour is that of its mirror reflection in daylight. They and ε are means over polarisations. The film is free-standing and has that mean ε, and the sunlight is AM1.5G. The sphere is far smaller than the wavelength, and a value for a range is a mean over photon energy.", "r²SCAN misplaces the f levels of La, so the transitions from or to them are unreliable.", "The lowest plasmon is taken as the first energy at which ε₁ rises through zero with an ε₂ under 2, or under 5 if that zero is sharp. The strongest peak of energy loss can lie far higher. Over 8 eV ε₁ often grazes zero, so the plasmon can be many eV wide, and another zero could have counted. Its energy hasn't been tested against measurement.", "The remaining notes are on the crystal's structure and ground state.", "r²SCAN puts the magnetic metals Cr, Fe and Co too low in energy beside many of their compounds, so one that has been made can seem unstable, most of all where that element is among its competing phases."], "structure": {"cell": {"a": 3.723, "c": 11.41}, "sites": [["La", "2a", 0, 0, 0], ["Fe", "2c", 0, 0.5, 0.25], ["Co", "2d", 0, 0.5, 0.75], ["P", "4e", 0, 0, 0.3503]], "relaxed_in": "r²SCAN", "starting_structure": "a calculated one from the Alexandria database"}, "values": {"unscreened_plasma_energy_of_free_electrons_eV": 3.78, "least_unscreened_plasma_energy_over_polarisations_eV": 3.66, "polarisation_of_plasmon_and_onset": "none, as they are those of the mean ε", "lowest_plasmon_eV": 16.4, "interband_onset_eV": null, "reflectance_percent": {"450 nm": 45, "550 nm": 51, "633 nm": 50, "650 nm": 51}, "permittivity_at_633_nm": {"ε1": 3.8, "ε2": 18}, "interband_ε2": {"0.5 eV": 50, "0.75 eV": 28, "1 eV": 29, "1.25 eV": 22, "1.5 eV": 17, "2 eV": 18, "3 eV": 8.4, "5 eV": 11}, "colour_CIELAB": {"L*": 76, "a*": -4, "b*": 5, "C*": 6}, "sunlight_absorbed_by_an_opaque_piece_percent": 46, "daylight_through_a_10_nm_film_percent": 24, "width_of_hyperbolic_range_eV": 0.0, "absorption_of_a_small_sphere_in_water_um2_per_um3": {"400 to 700 nm": 19, "700 to 1350 nm": 6.7}, "mean_interband_ε2_from_800_to_2500_nm": 27}, "ground_state": {"method": "r²SCAN", "program": "dft", "energy_above_hull_meV_per_atom": 36, "magnetic_order": "none"}, "notes_on_the_results": {"notes": ["The free electrons' plasma energy is 3.78 eV (3.7 across c and 4.0 along c). The mean ε₁ first rises through zero at 0.90 eV, but with an ε₂ of 27 that is too damped to count as a plasmon. The lowest zero that is sharp, or has little loss, is the plasmon at 16.40 eV.", "Up to 8 eV, the mean ε₂ of the transitions between bands has local peaks of 52 at 0.4 eV, 11 at 4.9 eV and 7.9 at 7.6 eV. It is already over 1 at 0.3 eV, the lowest energy that is looked at, so no onset is given. A clear window, in which it stays under 1 just above the plasmon, is looked for only where the plasmon lies under 5 eV.", "At 633 nm, by axis, ε is 6.7 + 24i across c and −2.0 + 7.4i along c. Depending on the polarisation, it reflects 53% across c and 44% along c, a contrast of 9 points.", "Between 0.5 and 5 eV, a small sphere of it in water absorbs with its most prominent peak at 3.84 eV, where its cross-section for each volume is 38 μm² per μm³ and ε is −0.34 + 6.8i for the polarisation that absorbs most. By 5 eV that cross-section has risen further, to 47. The sphere's plasmon needs ε₁ near −3.5 and a small ε₂.", "From 5.61 eV to 6.86 eV, ε₁ is negative for one polarisation and positive for another, and that is the widest of several such stretches. But to count as hyperbolic it has to be larger in size than ε₂ in both, and no such range is 0.05 eV wide. Within that stretch it comes nearest at 6.05 eV, where ε is 1.8 + 5.2i across c and −2.5 + 7.0i along c."]}, "run_times": {"this_property": ["r²SCAN single point with independent-particle optics (5 atoms, 800 k-points, 400-point k-mesh for the optics, 75 bands, k·p interpolation between the k-points): 55 s on 4 vCPUs (AMD EPYC)."]}}